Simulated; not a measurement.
{"formula": "SrSn2As2", "space_group": "R-3m", "property": "phonon spectrum", "method": {"name": "harmonic phonons by finite displacements in r²SCAN+rVV10", "program": "The DFT code for the forces and phonopy 4.13 for the interpolation, with our own scripts for the force constants and sums", "known_error": "In our tests on crystals that r²SCAN makes metals without moments, the entropy at 298 K was typically 2% from the measured one and at worst 13% too low (13 crystals), the highest optical frequency at Γ, without any longitudinal shift, typically 4% and at worst 14% (14), and the zone's boundary wasn't tested."}, "notes": ["The force constants are from frozen waves at 8 distinct wavevectors, on a superlattice that is at least 16 Å across.", "The electrons are smeared by 0.15 eV, which weakens any anomaly that comes from the Fermi surface.", "The sums over the modes are given whether or not the crystal survives to each temperature, and leave out anharmonicity, thermal expansion and the electrons' part.", "The k-points can move a metal's low modes far: in our tests a denser mesh raised one by half in one metal, and made a large imaginary one real in another.", "An instability that the Fermi surface causes between the calculated wavevectors could be missed, as could a weak one to a uniform strain.", "The Debye temperature is that of a Debye spectrum with the same mean frequency, and can lie far from the usual one, which rests on the sound waves.", "The dispersion's lines are in the reciprocal axes of the conventional cell, and run from Γ up to the wave that doubles the primitive cell. A point with * is interpolated, which is least sure for the lowest branches, and can make a real mode imaginary.", "Wavevectors q are in the reciprocal axes of the conventional cell.", "The values leave out spin–orbit coupling."], "caution": "Some of these results are doubtful; see the notes after them.", "values": {"has_imaginary_modes": false, "highest_frequency_cm-1": 199, "optical_frequencies_at_gamma_cm-1": [63, 63, 92, 93, 93, 135, 161, 161, 162, 162, 170, 195], "frequencies_at_zone_boundary_cm-1": {"q = (0, 0, 3/2)": [46, 46, 47, 47, 54, 66, 93, 93, 151, 158, 158, 165, 165, 183, 199], "q = (1/2, 0, 1/2)": [57, 58, 77, 89, 90, 97, 101, 104, 149, 153, 154, 160, 163, 176, 182], "q = (0, 1/2, 1)": [65, 68, 71, 82, 82, 99, 105, 106, 147, 151, 155, 162, 163, 176, 182]}, "dispersion_cm-1": {"(ζ, 0, 0)": {"ζ = 0": [0, 0, 0, 63, 63, 92, 93, 93, 135, 161, 161, 162, 162, 170, 195], "ζ = 3/8*": [62, 68, 69, 76, 80, 97, 98, 116, 136, 152, 155, 161, 166, 175, 188], "ζ = 3/4": [52, 56, 62, 65, 79, 89, 93, 118, 127, 156, 159, 160, 169, 173, 191], "ζ = 9/8*": [31, 32, 51, 63, 69, 80, 93, 100, 140, 159, 163, 163, 168, 180, 191], "ζ = 3/2": [65, 68, 71, 82, 82, 99, 105, 106, 147, 151, 155, 162, 163, 176, 182]}, "(ζ, ζ, 0)": {"ζ = 0": [0, 0, 0, 63, 63, 92, 93, 93, 135, 161, 161, 162, 162, 170, 195], "ζ = 1/6*": [47, 66, 67, 74, 79, 94, 96, 119, 120, 157, 157, 164, 169, 172, 186], "ζ = 1/4": [65, 72, 73, 84, 88, 100, 101, 115, 132, 152, 159, 161, 167, 172, 173], "ζ = 1/3*": [73, 76, 80, 85, 89, 97, 100, 126, 127, 150, 155, 162, 163, 171, 171], "ζ = 1/2": [65, 68, 71, 82, 82, 99, 105, 106, 147, 151, 155, 162, 163, 176, 182]}, "(0, 0, ζ)": {"ζ = 0": [0, 0, 0, 63, 63, 92, 93, 93, 135, 161, 161, 162, 162, 170, 195], "ζ = 3/8*": [13, 13, 16, 62, 62, 89, 93, 93, 138, 160, 160, 163, 163, 172, 196], "ζ = 3/4*": [26, 26, 32, 59, 59, 82, 93, 93, 144, 159, 159, 164, 164, 177, 197], "ζ = 9/8*": [37, 37, 46, 53, 53, 73, 93, 93, 149, 159, 159, 165, 165, 182, 199], "ζ = 3/2": [46, 46, 47, 47, 54, 66, 93, 93, 151, 158, 158, 165, 165, 183, 199]}}, "density_of_states": {"bin_width_cm-1": 10, "percent_of_modes": [0, 0, 0, 1, 2, 5, 8, 10, 9, 8, 5, 5, 3, 3, 1, 12, 14, 8, 5, 1]}, "mean_frequency_cm-1": 119, "mean_frequency_by_element_cm-1": {"Sr": 111, "Sn": 98, "As": 142}, "debye_temperature_of_the_mean_frequency_K": 227, "widest_gap_cm-1": 0, "zero_point_energy_meV_per_atom": 22.0, "vibrational_free_energy_meV_per_atom": {"50 K": 21, "100 K": 15, "200 K": -11, "298 K": -48, "600 K": -207, "1000 K": -478}, "vibrational_entropy_J_per_K_mol_atoms": {"50 K": 6.0, "100 K": 16.7, "200 K": 31.8, "298 K": 41.3, "600 K": 58.4, "1000 K": 71.1}, "isochoric_heat_capacity_J_per_K_mol_atoms": {"50 K": 11.1, "100 K": 19.4, "200 K": 23.3, "298 K": 24.2, "600 K": 24.8, "1000 K": 24.9}, "isochoric_specific_heat_at_298_K_J_per_g_K": 0.255, "mean_on_site_force_constant_N_per_m": {"Sr": 70, "Sn": 78, "As": 97}, "rms_displacement_along_one_axis_at_298_K_Å": {"Sr": 0.101, "Sn": 0.102, "As": 0.094}, "rms_displacement_along_one_axis_at_0_K_Å": {"Sr": 0.044, "Sn": 0.041, "As": 0.043}, "rms_displacement_by_axis_at_298_K_Å": {"Sr": {"c": 0.109, "perpendicular to c": 0.097}, "Sn": {"c": 0.098, "perpendicular to c": 0.104}, "As": {"c": 0.099, "perpendicular to c": 0.092}}}, "structure": {"cell": {"a": 4.225, "c": 26.698}, "sites": [["Sr", "3a", 0, 0, 0], ["Sn", "6c", 0, 0, 0.2088], ["As", "6c", 0, 0, 0.4072]], "relaxed_in": "r²SCAN+rVV10", "starting_structure": "a measured one from the Crystallography Open Database"}, "ground_state": {"method": "r²SCAN+rVV10", "program": "dft", "energy_above_hull_meV_per_atom": 0, "magnetic_order": "none"}, "notes_on_the_results": {"notes": ["The zone's boundary is listed only where a wave doubles the cell. The softest mode there has 76% of its kinetic energy on Sn and 24% on As, and moves the atoms mostly perpendicular to c. Sn moves furthest.", "The spectrum has no gap wider than 6 cm⁻¹.", "It's calculated as a metal, without LO–TO splitting, so if the real crystal has a gap, the top of each band of modes may be too low.", "The remaining notes are on the crystal's structure and ground state.", "The ground state's bands, in r²SCAN+rVV10, touch or overlap only slightly, and that functional can close a real gap."]}, "run_times": {"this_property": ["r²SCAN+rVV10 single point (5 atoms, 800 k-points): 9 s on 4 vCPUs (AMD EPYC).", "r²SCAN+rVV10 single point, 41 runs: from 16 s (5 atoms, 800 k-points) to 2.0 min (20 atoms, 200 k-points) on 16 vCPUs, summing to 35 min.", "phonopy, phonon spectrum and thermal properties from given force constants (5 atoms): 1 s on 4 vCPUs (AMD EPYC).", "phonopy, phonon density of states from given force constants (5 atoms): 1 s on 4 vCPUs (AMD EPYC).", "phonopy, phonon dispersion from given force constants (5 atoms): 1 s on 4 vCPUs (AMD EPYC).", "Together these used 9.2 vCPU-hours."]}}